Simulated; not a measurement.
{"formula": "Ag4Au3Sn2", "space_group": "C2/m", "property": "Bader charges", "method": {"name": "r²SCAN, with Bader's analysis of the density", "program": "our DFT code", "known_error": "In our tests on over 100 crystals, our DFT code's and VASP's mean charges of an element differed by 0.01 e in the median, and by about 0.3 e at most, in perchlorates, where our DFT code's match a calculation with all the electrons."}, "notes": ["Sites are numbered by element in the order of the structure's list, and are given only where an element's atoms differ by 0.05 e or more.", "A Bader charge is not an oxidation state: in a salt it's usually smaller, and in an alloy it also counts how the atoms share the space.", "Our own script averages the atoms' charges, and gives any maximum of the density on a bond between two like atoms of a non-metal or metalloid to those atoms.", "Electrons between the atoms, as in an electride, count as an atom's unless the density has a maximum there.", "The values leave out spin–orbit coupling."], "values": {"mean_charges_e": {"Ag": 0.1, "Au": -0.49, "Sn": 0.54}, "charges_of_unlike_sites_e": {"Ag1": 0.06, "Ag2": 0.13, "Au1": -0.62, "Au2": -0.43}, "mean_basin_volumes_Å3": {"Ag": 17.1, "Au": 21.3, "Sn": 19.7}}, "structure": {"cell": {"a": 13.008, "b": 4.043, "c": 7.168, "beta": 114.25}, "sites": [["Ag", "4i", 0.2138, 0, 0.3497], ["Ag", "4i", 0.4481, 0, 0.6445], ["Au", "2a", 0, 0, 0], ["Au", "4i", 0.1202, 0, 0.6694], ["Sn", "4i", 0.3445, 0, -0.0145]], "relaxed_in": "r²SCAN", "starting_structure": "a calculated one from the Alexandria database"}, "ground_state": {"method": "r²SCAN", "program": "our DFT code", "energy_above_hull_meV_per_atom": 81, "magnetic_order": "none"}, "run_times": {"this_property": ["Our DFT code, r²SCAN single point with Bader charges (9 atoms, 560 k-points): 15 s on 16 vCPUs (Intel Xeon)."]}}